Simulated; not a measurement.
{"formula": "BaPt4Ge12", "space_group": "Im-3", "property": "Raman spectrum", "method": {"name": "harmonic modes at Γ, from force constants by perturbation theory in r²SCAN", "program": "The DFT code, with our own scripts for the modes and their symmetries", "known_error": "In our tests on 8 metals, half of 23 measured Raman lines were met within 2.1%, but three were 13 to 15% off."}, "notes": ["Only a few kinds of bond are examined in naming a mode's motion, so it may also stretch others.", "The lines' areas aren't calculated.", "The k-points can move a metal's low modes far: in our tests a denser mesh raised one by half in one metal, and made a large imaginary one real in another.", "The values leave out spin–orbit coupling."], "caution": "Some of these results are doubtful; see the notes after them.", "structure": {"cell": {"a": 8.717}, "sites": [["Ba", "2a", 0, 0, 0], ["Pt", "8c", 0.25, 0.25, 0.25], ["Ge", "24g", 0, 0.1518, 0.3566]], "relaxed_in": "r²SCAN", "starting_structure": "a calculated one from the Materials Project"}, "values": {"lines_allowed_by_symmetry": 8, "strongest_line_cm-1": null, "strongest_line_percent_of_area": null, "strongest_line_efficiency_1e-9_per_cm_per_sr": null, "total_efficiency_1e-9_per_cm_per_sr": null, "lines": [{"frequency_cm-1": 94, "symmetry": "Tg", "kinetic_energy_and_motion": "Ge 100%"}, {"frequency_cm-1": 116, "symmetry": "Tg", "kinetic_energy_and_motion": "Ge 100%"}, {"frequency_cm-1": 136, "symmetry": "Eg", "kinetic_energy_and_motion": "Ge 100%; stretches Ge–Ge"}, {"frequency_cm-1": 152, "symmetry": "Ag", "kinetic_energy_and_motion": "Ge 100%; stretches Ge–Ge"}, {"frequency_cm-1": 172, "symmetry": "Tg", "kinetic_energy_and_motion": "Ge 100%; stretches Pt–Ge"}, {"frequency_cm-1": 194, "symmetry": "Tg", "kinetic_energy_and_motion": "Ge 100%; stretches Pt–Ge"}, {"frequency_cm-1": 213, "symmetry": "Eg", "kinetic_energy_and_motion": "Ge 100%; stretches Ge–Ge"}, {"frequency_cm-1": 228, "symmetry": "Ag", "kinetic_energy_and_motion": "Ge 100%; stretches Ge–Ge"}], "optical_modes_by_where_symmetry_allows_them": {"Raman": "2Ag + 2Eg + 4Tg", "infrared": "8Tu", "neither Raman nor infrared": "2Au + 2Eu"}}, "ground_state": {"method": "r²SCAN", "program": "dft", "energy_above_hull_meV_per_atom": 11, "magnetic_order": "none"}, "notes_on_the_results": {"notes": ["In r²SCAN the crystal has no gap, so any laser would be in resonance.", "A separate calculation of its harmonic spectrum, by frozen waves, found no imaginary mode at its own wavevectors."]}, "run_times": {"this_property": ["r²SCAN DFPT Γ-point phonons with their ground state (17 atoms, 256 k-points): 29 min on 16 vCPUs (AMD EPYC)."]}}